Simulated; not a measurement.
{"formula": "BaSrGe", "space_group": "P4/nmm", "property": "elastic stiffness", "method": {"name": "r²SCAN, from the stresses under strains of about 2% with the atoms relaxed, at 0 K", "program": "dft", "known_error": "In our tests of r²SCAN on semiconductors and insulators without moments, the bulk modulus was typically 6% from the measured one (167 crystals), and the shear modulus 4%, mostly too high (57). The strained cells have tetrahedra with Blöchl's correction."}, "notes": ["The constants are the independent ones, in Voigt's notation, with x along a and y in the plane of a and b.", "The first three moduli are a polycrystal's, as Hill's means of Reuss's and Voigt's bounds, and they give the sound speeds and the Debye temperature. The hydrostatic bulk modulus is a single crystal's, in the limit of zero pressure. The minimum conductivity is Cahill's estimate of what vibrations alone would carry in the same solid fully disordered, at high temperature, and isn't the crystal's.", "An elastically stable crystal can still have unstable vibrations."], "caution": "Some of these results are doubtful; see the notes after them.", "values": {"bulk_modulus_GPa": 25.9, "shear_modulus_GPa": 12.6, "young_modulus_GPa": 32.5, "poisson_ratio": 0.29, "elastically_stable": true, "elastic_constants_GPa": {"C11": 49.7, "C12": 3.3, "C13": 19.8, "C33": 53.6, "C44": 7.6, "C66": 17.5}, "density_g_per_cm3": 4.37, "hydrostatic_bulk_modulus_GPa": 25.4, "bulk_modulus_bounds_GPa": [25.4, 26.5], "shear_modulus_bounds_GPa": [11.3, 13.9], "universal_anisotropy_index": 1.2, "bulk_over_shear_modulus": 2.06, "young_moduli_along_x_y_z_GPa": [42.0, 42.0, 38.8], "linear_compressibilities_along_x_y_z_per_TPa": [16.4, 16.4, 6.52], "longitudinal_sound_speed_km_per_s": 3.13, "transverse_sound_speed_km_per_s": 1.7, "mean_sound_speed_km_per_s": 1.89, "debye_temperature_K": 168, "minimum_lattice_thermal_conductivity_W_per_m_K": 0.32}, "structure": {"origin_choice": 2, "cell": {"a": 5.279, "c": 8.106}, "sites": [["Ba", "2c", 0.25, 0.25, 0.3736], ["Sr", "2a", 0.75, 0.25, 0], ["Ge", "2c", 0.25, 0.25, 0.7723]], "relaxed_in": "r²SCAN", "starting_structure": "a calculated one, made by putting other elements into a structure from the Materials Project or the Crystallography Open Database and relaxing it with the learned potential PET-OMat"}, "ground_state": {"method": "r²SCAN", "program": "dft", "energy_above_hull_meV_per_atom": 35, "magnetic_order": "none"}, "notes_on_the_results": {"notes": ["A strain moves atoms by up to 0.07 Å, so a constant may depend on the strain's size. In one such metal, a shear constant was two fifths lower at a third of the strain, and in another it hardly changed.", "The remaining notes are on the crystal's structure and ground state.", "The crystal lies 35 meV per atom above another structure of this formula, one built by analogy with a form of BaCaGe, in space group Pnma.", "In r²SCAN, a gap as narrow as this crystal's is often half the real one, or less."]}, "run_times": {"this_property": ["r²SCAN relaxation in a fixed cell for the elastic constants, 5 runs (6 atoms, 1,521 k-points): from 11 s (1 step) to 37 s (4 steps) on 16 vCPUs (AMD EPYC), summing to 2.0 min.", "r²SCAN single point for the elastic constants (6 atoms, 1,521 k-points): 8 s on 16 vCPUs (AMD EPYC).", "Together these used 34 vCPU-minutes."]}}